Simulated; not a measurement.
{"subject": "A step of wet etching: the Si–H bond of Si(OSiH₃)(SiH₃)₂–H, attacked in water by F⁻ with NH₄⁺, with 3 further water molecules", "context": "The cluster is a free molecule that stands for one site of silicon's native oxide, with no lattice to hold it. The etchant is met in ammonium fluoride. Clusters and etchants are crossed systematically, so this needn't be a workable etch, and one step's rate isn't a film's etch rate.", "cluster_smiles": "[SiH3]O[Si:1]([SiH3])([SiH3])[H:2]", "etchant_smiles": "[F-:3].[NH4+]", "numbered_atoms": "1 is the centre, 2 leaves it, and 3 or an atom like it attacks. Protons on N, O, S and halogens are free to move, so the names are of the starting forms.", "total_charge": 0, "method": {"search": "A learned potential (OrbMol-v2), with a correction for the solvent that we fitted to DFT, searched at random for the complexes, intermediates and saddles, with protons passing directly or by way of the other molecules. It kept only paths on which the named etchant breaks the named bond, though a water may bind the centre too, and which leave the cluster's other bonds whole. So an attack by another of the molecules, on another bond or on a capping group may be faster. Most of that search ran on a quicker network that we taught to copy the potential, which then refined the lowest. All structures are closed shells, so no path by way of radicals, or of the solid's own electrons and holes, was searched.", "structures_and_vibrations": "B3LYP-D4 in PySCF, in a C-PCM continuum of water with SMD's radii (but at least 2 Å for metals), then converged the lowest candidates, followed each saddle downhill to both its ends by relaxations in short steps, and gave the vibrations, by differences of its forces. Its basis is def2-SVP on H to F, and def2-TZVP on heavier atoms without the main groups' f functions, with diffuse functions on N, chalcogens and halogens. Every structure, vibration and energy here is from DFT or beyond. ", "energies": "Final energies are single points by PySCF, in the def2-TZVPD basis with density fitting, in SMD's continuum of water at 25 °C, with SMD18's radii for Br and I and at least 2 Å for each metal. Elements past Kr have def2's scalar-relativistic core potentials, and there is no other relativity, no spin–orbit coupling and no counterpoise correction. The second continuum is C-PCM, with 1.2 times the van der Waals radii (1.32 Å for H, and at least 2.4 Å for metals) and no surface tensions. The values in a vacuum are on the same structures. There most ions with two or more negative charges don't bind their last electrons, which only the basis holds in. CCSD(T) is a composite estimate of its basis limit in a vacuum, with ωB97M-V's solvation energy added: Hartree–Fock in quadruple zeta, MP2's correlation extrapolated from triple and quadruple zeta (both by PySCF), and Psi4's DLPNO-CCSD(T) less its local MP2 in triple zeta, with its normal cut-offs, but for a tight one on pairs and looser ones on triples. The bases are jun-cc-pV(n+d)Z for H, B to F and Al to Cl, cc-pwCVnZ for the d block, and aug-cc-pwCVnZ less its highest diffuse shell for the heavier p block, with core potentials from Cu on. The d block's outer cores and the heavier p block's d shells are correlated, and other cores are frozen. On 14 small reactions of ours, the local approximation was 0.014 eV (0.6% of their mean size) from canonical CCSD(T) on average, and at most 0.04 eV (3%), and bound every complex a little too weakly.", "charges_and_bond_orders": "Charges, Wiberg's bond orders (both in intrinsic atomic orbitals) and frontier levels are ωB97M-V's in SMD. Atoms are numbered by their lines in that point's own structure, and angles are in degrees.", "free_energies": "A free energy adds to each method's energy the zero-point and thermal terms of a rigid rotor and harmonic oscillator, with Grimme's free-rotor entropy for soft modes, at 1 mol/L. Each state is the lowest arrangement that was found for it, with no symmetry number or entropy of conformers, so values are for one bond. Changes of conformer and of hydrogen bonds, the moves of protons away from an intermediate's centre or within the reactants' and products' complexes, and a metal's uptake of water are all taken to be fast.", "barriers_and_rates": "The barrier is the largest rise in free energy along the path, from the separate reactants, their complex, or any intermediate that is reached before that rise's top. B3LYP-D4, with estimated thermal terms, judges which minima off the path are so reached. But where such a minimum seemed deep enough to raise the barrier, and its way in lay within about 30 kJ/mol of that top, ωB97M-V at 25 °C settles it for all methods. Every method's barrier is along the path that is lowest by ωB97M-V, which needn't be its own lowest. Rates are Eyring's, with no tunnelling or recrossing. The continuum is that of pure water at 25 °C at every temperature, which is a rough stand-in for a hot or concentrated bath, and its own entropy is counted in the energy. Bringing molecules together costs a gas's entropy here, so a barrier from the separate reactants probably grows too fast with temperature, by roughly 15 kJ/mol in 100 K, and these rates give no reliable activation energy."}, "known_errors": "These calculations missed their check against measurements, in every method. On 31 measured rates of molecules in water, ωB97M-V's barriers are 13 kJ/mol (17%) off on average, which is over a hundredfold in rate. It orders 49 of 53 clearly different pairs of molecules' rates rightly, but its differences are about as far off as the measured ones are large. Against 19 etch rates of Si, Ge and their compounds, each taken as one site's barrier, it's 27 kJ/mol (30%) off, and orders only 16 of 21 clear pairs rightly, so it doesn't predict selectivities. Its 22 activation energies are 30 kJ/mol (51%) too low on average. No molecule tested an oxidation, fluoride's attack on Si, or any bond of Si or Ge but Si–O, and nothing tested HfO₂, ZrO₂, a low-k film or any III–V compound but AlN. For Si–Si and Si–H bonds, ωB97M-V's barriers are 4 kJ/mol (5%) off on average against five etch rates of silicon, in baths with no oxidant. In our own tests, three new searches in place of the one, with an earlier and less thorough way of following them up, moved 102 barriers by 4 kJ/mol (6%) on average, 13 of them by over 10, and by at most 26. Converging and vibrating the structures again in a triple-zeta basis on every atom moved 21 smaller cases' barriers by 1.2 kJ/mol (1.4%) on average, and by at most 4. The forces leave out the grid's response. Adding it, on a finer grid, moved 34 structures' free energies by 0.3 kJ/mol on average (0.4% of a typical barrier), and by at most 3.", "separate_reactants": {"about": "The zero of every level is the cluster alone at 1 mol/L, and the etchant together with its waters at 1 mol/L, each in the continuum. That leaves out the coming together of F⁻ and NH₄⁺ from a dilute bath, whose free energy is −6 kJ/mol by ωB97M-V at 1 mol/L, from three waters round each. The etchant's waters are arranged as in a further search, for forms with fewer hydrogen bonds, whose softer vibrations lower the free energy. ", "cluster": {"centre": "Si3", "centre's_charge": 0.69, "centre's_neighbours": [{"atoms": "Si3–H9", "group": "H, which leaves", "length_ang": 1.487, "bond_order": 0.92, "charge": -0.14}, {"atoms": "Si3–O2", "group": "O(Si)", "length_ang": 1.66, "bond_order": 0.72, "charge": -1.01, "hydrogen_bonds_accepted": 0, "angle_from_the_leaving_atom": 107}, {"atoms": "Si3–Si4", "group": "SiH₃", "length_ang": 2.354, "bond_order": 0.96, "charge": 0.35, "angle_from_the_leaving_atom": 109}, {"atoms": "Si3–Si5", "group": "SiH₃", "length_ang": 2.353, "bond_order": 0.96, "charge": 0.36, "angle_from_the_leaving_atom": 110}], "highest_filled_eV": -9.36, "lowest_empty_eV": 0.817}, "etchant_with_its_waters": {"molecules": "F⁻ + NH₄⁺ + 3 H₂O", "highest_filled_eV": -11.274, "imaginary_modes_counted_as_real_per_cm": ["50i", "33i", "23i", "15i"]}}, "mechanism": "associative: the centre takes a new group, and the bond breaks afterwards", "lowest_path_found": [{"point": "the reactants' complex", "molecules": "Si₄H₁₀O + F⁻ + NH₄⁺ + 3 H₂O", "free_energy_at_25_C_kJ_per_mol": {"ωB97M-V": 26.7, "PBE0-D3(BJ)": 30.3, "r²SCAN-D4": 28.0, "LC-ωPBE-D3(BJ)": 31.3, "ωB97M-V in C-PCM": 26.9}, "energy_without_thermal_terms_by_ωB97M-V_kJ_per_mol": -42.9, "centre": "Si3", "centre's_charge": 0.69, "centre's_neighbours": [{"atoms": "Si3–H6", "group": "H, which leaves", "length_ang": 1.481, "bond_order": 0.93, "charge": -0.14}, {"atoms": "Si3–O2", "group": "O(Si)", "length_ang": 1.689, "bond_order": 0.66, "charge": -1.02, "hydrogen_bonds_accepted": 0, "angle_from_the_leaving_atom": 103}, {"atoms": "Si3–Si4", "group": "SiH₃", "length_ang": 2.347, "bond_order": 0.96, "charge": 0.36, "angle_from_the_leaving_atom": 113}, {"atoms": "Si3–Si5", "group": "SiH₃", "length_ang": 2.348, "bond_order": 0.96, "charge": 0.36, "angle_from_the_leaving_atom": 113}], "imaginary_modes_counted_as_real_per_cm": ["15i", "1i"]}, {"point": "held point 1", "what": "No lower saddle was found for this part, in which Si3–F7 forms. In its place this is the structure relaxed with Si3–F7 held apart, from which DFT falls to the bonded side when it's let go.", "force_left_on_that_bond_eV_per_ang": 0.07, "free_energy_at_25_C_kJ_per_mol": {"ωB97M-V": 65.8, "PBE0-D3(BJ)": 67.2, "r²SCAN-D4": 66.3, "LC-ωPBE-D3(BJ)": 67.8, "ωB97M-V in C-PCM": 64.1}, "energy_without_thermal_terms_by_ωB97M-V_kJ_per_mol": -9.2, "centre": "Si3", "centre's_charge": 0.64, "centre's_neighbours": [{"atoms": "Si3–H6", "group": "H, which leaves", "length_ang": 1.492, "bond_order": 0.92, "charge": -0.14}, {"atoms": "Si3–O2", "group": "O(Si)", "length_ang": 1.692, "bond_order": 0.67, "charge": -1.0, "hydrogen_bonds_accepted": 1, "angle_from_the_leaving_atom": 107}, {"atoms": "Si3–Si4", "group": "SiH₃", "length_ang": 2.347, "bond_order": 0.97, "charge": 0.39, "angle_from_the_leaving_atom": 110}, {"atoms": "Si3–Si5", "group": "SiH₃", "length_ang": 2.346, "bond_order": 0.97, "charge": 0.39, "angle_from_the_leaving_atom": 109}, {"atoms": "Si3–F7", "group": "F", "length_ang": 3.278, "bond_order": 0, "charge": -0.72, "hydrogen_bonds_accepted": 2, "angle_from_the_leaving_atom": 110}]}, {"point": "intermediate 1", "what": "an adduct", "molecules": "Si₄H₁₀OF⁻ + NH₄⁺ + 3 H₂O", "free_energy_at_25_C_kJ_per_mol": {"ωB97M-V": 38.6, "PBE0-D3(BJ)": 43.0, "r²SCAN-D4": 42.0, "LC-ωPBE-D3(BJ)": 45.4, "ωB97M-V in C-PCM": 33.1}, "energy_without_thermal_terms_by_ωB97M-V_kJ_per_mol": -42.7, "centre": "Si3", "centre's_charge": 0.74, "centre's_neighbours": [{"atoms": "Si3–H6", "group": "H, which leaves", "length_ang": 1.492, "bond_order": 0.89, "charge": -0.17}, {"atoms": "Si3–O2", "group": "O(Si)", "length_ang": 1.836, "bond_order": 0.47, "charge": -1.02, "hydrogen_bonds_accepted": 1, "angle_from_the_leaving_atom": 93}, {"atoms": "Si3–Si4", "group": "SiH₃", "length_ang": 2.351, "bond_order": 0.95, "charge": 0.34, "angle_from_the_leaving_atom": 118}, {"atoms": "Si3–Si5", "group": "SiH₃", "length_ang": 2.351, "bond_order": 0.95, "charge": 0.34, "angle_from_the_leaving_atom": 117}, {"atoms": "Si3–F7", "group": "F", "length_ang": 1.87, "bond_order": 0.34, "charge": -0.66, "hydrogen_bonds_accepted": 1, "angle_from_the_leaving_atom": 87}]}, {"point": "saddle 1", "what": "Between the two ends of its descents, Si3–H6 breaks and H21 moves from N8 to H6.", "unstable_mode_per_cm": "552i", "that_mode_mostly_changes": ["N8–H21", "H6–H21"], "free_energy_at_25_C_kJ_per_mol": {"ωB97M-V": 86.9, "PBE0-D3(BJ)": 78.7, "r²SCAN-D4": 70.2, "LC-ωPBE-D3(BJ)": 92.7, "ωB97M-V in C-PCM": 82.2}, "energy_without_thermal_terms_by_ωB97M-V_kJ_per_mol": 28.1, "centre": "Si3", "centre's_charge": 1.01, "centre's_neighbours": [{"atoms": "Si3–H6", "group": "H₂, which leaves", "length_ang": 1.966, "bond_order": 0.22, "charge": -0.27}, {"atoms": "Si3–O2", "group": "O(Si)", "length_ang": 1.676, "bond_order": 0.68, "charge": -0.99, "hydrogen_bonds_accepted": 1, "angle_from_the_leaving_atom": 85}, {"atoms": "Si3–Si4", "group": "SiH₃", "length_ang": 2.34, "bond_order": 0.94, "charge": 0.34, "angle_from_the_leaving_atom": 76}, {"atoms": "Si3–Si5", "group": "SiH₃", "length_ang": 2.338, "bond_order": 0.94, "charge": 0.35, "angle_from_the_leaving_atom": 76}, {"atoms": "Si3–F7", "group": "F", "length_ang": 1.684, "bond_order": 0.51, "charge": -0.6, "hydrogen_bonds_accepted": 1, "angle_from_the_leaving_atom": 179}], "other_changing_bonds": [{"atoms": "H6–H21", "length_ang": 0.98, "bond_order": 0.47}, {"atoms": "N8–H21", "length_ang": 1.375, "bond_order": 0.38}], "other_imaginary_modes_counted_as_real_per_cm": ["41i"]}, {"point": "the products' complex", "molecules": "Si₄H₁₀O₂F⁻ + NH₄⁺ + H₂ + 2 H₂O", "free_energy_at_25_C_kJ_per_mol": {"ωB97M-V": -37.2, "PBE0-D3(BJ)": -22.6, "r²SCAN-D4": -35.8, "LC-ωPBE-D3(BJ)": -25.6, "ωB97M-V in C-PCM": -44.4}, "energy_without_thermal_terms_by_ωB97M-V_kJ_per_mol": -97.6, "centre": "Si3", "centre's_charge": 1.12, "centre's_neighbours": [{"atoms": "Si3–H6", "group": "H₂, which leaves", "length_ang": 4.894, "bond_order": 0, "charge": 0.01}, {"atoms": "Si3–O2", "group": "O(Si)", "length_ang": 1.754, "bond_order": 0.55, "charge": -1.04, "hydrogen_bonds_accepted": 0}, {"atoms": "Si3–Si4", "group": "SiH₃", "length_ang": 2.355, "bond_order": 0.91, "charge": 0.3}, {"atoms": "Si3–Si5", "group": "SiH₃", "length_ang": 2.356, "bond_order": 0.91, "charge": 0.31}, {"atoms": "Si3–F7", "group": "F", "length_ang": 1.879, "bond_order": 0.35, "charge": -0.65, "hydrogen_bonds_accepted": 1}, {"atoms": "Si3–O9", "group": "OH", "length_ang": 1.709, "bond_order": 0.67, "charge": -0.86, "hydrogen_bonds_accepted": 1}]}], "barrier": {"at_25_C_kJ_per_mol": {"ωB97M-V": 86.9, "PBE0-D3(BJ)": 78.7, "r²SCAN-D4": 70.2, "LC-ωPBE-D3(BJ)": 92.7, "ωB97M-V in C-PCM": 82.2}, "range_over_the_methods_kJ_per_mol": 22.5, "that_range_as_percent_of_ωB97M-V's_barrier": 26, "by_ωB97M-V_it_runs": "from the separate reactants to saddle 1", "its_parts_by_ωB97M-V_kJ_per_mol": {"energy_in_a_vacuum": -31.6, "the_continuum": 59.7, "zero_point_energy": -3.0, "thermal_enthalpy": -3.6, "minus_T_times_entropy": 65.3}, "the_same_rise_by_the_structures'_B3LYP-D4_kJ_per_mol": 98.1}, "rates": [{"celsius": 25, "barrier_by_ωB97M-V_kJ_per_mol": 86.9, "log10_of_the_rate_per_second_with_1_mol_per_L_of_etchant_with_its_parts_together": {"ωB97M-V": -2.4, "PBE0-D3(BJ)": -1.0, "r²SCAN-D4": 0.5, "LC-ωPBE-D3(BJ)": -3.5, "ωB97M-V in C-PCM": -1.6}}, {"celsius": 80, "barrier_by_ωB97M-V_kJ_per_mol": 98.1, "log10_of_the_rate_per_second_with_1_mol_per_L_of_etchant_with_its_parts_together": {"ωB97M-V": -1.7, "PBE0-D3(BJ)": -0.4, "r²SCAN-D4": 0.8, "LC-ωPBE-D3(BJ)": -2.5, "ωB97M-V in C-PCM": -1.0}}], "net_reaction": {"about": "That bond's reaction with the neutral reagent, between separate molecules in the continuum with no explicit water, each at 1 mol/L but for water, which is pure. Against eight measured equilibria, ωB97M-V's net reactions are 28 kJ/mol (109%) too favourable for the four in which HF replaces a borate's OH, and 6 (47%) off on average for the rest. Against the NBS tables (Wagman et al., J. Phys. Chem. Ref. Data 11, Suppl. 2, 1982), ωB97M-V in SMD hydrates a lone HF 14 kJ/mol (43%) too weakly, and a water 4 kJ/mol (16%) too strongly, which by itself makes the side with HF too high.", "smiles": "F + [SiH3]O[SiH]([SiH3])[SiH3] >> F[Si]([SiH3])([SiH3])O[SiH3] + [H][H]", "free_energy_at_25_C_kJ_per_mol": {"ωB97M-V": -105.6, "PBE0-D3(BJ)": -94.9, "r²SCAN-D4": -110.8, "LC-ωPBE-D3(BJ)": -99.3, "CCSD(T)": -103.2, "ωB97M-V in C-PCM": -110.2}, "energy_without_thermal_terms_by_ωB97M-V_kJ_per_mol": -102.0}, "starts_in_the_search": 9023, "series": ["Si–H, with SiH₃ or OSiH₃ on the centre, in which what changes is the number of OSiH₃ groups on the centre", "Si(OSiH₃)(SiH₃)₂–H with each etchant"], "structures_ang": {"the separate cluster": ["Si -1.988 0.115 1.607", "O -0.361 0.259 1.408", "Si 0.910 0.146 0.347", "Si 0.977 -1.999 -0.621", "Si 0.717 1.803 -1.314", "H -2.421 -1.257 1.243", "H -2.692 1.095 0.742", "H -2.300 0.384 3.029", "H 2.152 0.371 1.133", "H 2.162 -2.101 -1.514", "H 1.068 -3.056 0.421", "H -0.248 -2.240 -1.430", "H 0.690 3.165 -0.717", "H -0.537 1.604 -2.089", "H 1.871 1.711 -2.247"], "the reactants' complex": ["Si -4.139 -1.932 1.045", "O -2.708 -2.139 0.272", "Si -1.215 -1.380 0.046", "Si -0.181 -1.269 2.150", "Si -1.659 0.733 -0.875", "H -0.525 -2.292 -0.895", "F 1.076 -0.285 -0.328", "N 1.782 2.034 0.706", "O 1.805 0.586 -2.702", "O 2.052 3.193 -1.876", "O 3.009 -2.071 -0.154", "H -4.106 -0.705 1.883", "H -5.233 -1.808 0.049", "H -4.406 -3.105 1.913", "H 1.070 -2.072 2.209", "H 0.148 0.131 2.528", "H -1.094 -1.801 3.205", "H -1.098 1.829 -0.042", "H -1.124 0.877 -2.254", "H -3.134 0.958 -0.950", "H 2.664 2.004 1.228", "H 1.050 2.423 1.308", "H 1.892 2.626 -0.148", "H 1.508 1.063 0.384", "H 1.526 0.197 -1.832", "H 2.667 0.187 -2.893", "H 1.278 3.685 -2.190", "H 1.961 2.289 -2.273", "H 2.866 -2.546 0.677", "H 2.270 -1.411 -0.191"], "held point 1": ["Si 1.794 -3.308 -0.012", "O 0.913 -1.906 0.082", "Si 1.133 -0.403 0.827", "Si -0.817 -0.035 2.079", "Si 1.680 1.091 -0.898", "H 2.300 -0.546 1.746", "F -0.057 2.648 0.969", "N -1.600 -1.954 -1.407", "O -2.013 2.736 -0.619", "O 1.890 2.718 2.635", "O -2.350 0.579 -2.198", "H 1.030 -4.242 -0.868", "H 3.123 -3.033 -0.609", "H 1.974 -3.882 1.343", "H -0.646 0.934 3.186", "H -1.164 -1.351 2.698", "H -1.966 0.344 1.221", "H 2.437 2.277 -0.433", "H 2.583 0.336 -1.820", "H 0.505 1.503 -1.700", "H -2.319 -2.327 -0.776", "H -1.551 -2.548 -2.241", "H -0.684 -1.968 -0.921", "H -1.854 -0.967 -1.688", "H -2.799 2.898 -0.077", "H -1.239 2.694 0.034", "H 1.136 2.699 1.975", "H 2.686 2.833 2.096", "H -2.206 1.358 -1.594", "H -1.920 0.824 -3.031"], "intermediate 1": ["Si 1.756 0.369 -3.431", "O 0.992 0.320 -1.986", "Si 1.641 -0.268 -0.373", "Si 1.191 1.750 0.746", "Si 0.155 -2.086 -0.486", "H 3.015 -0.467 -0.921", "F 2.308 -0.861 1.271", "N -2.607 1.151 0.721", "O 0.690 -1.272 3.330", "O -1.563 1.153 -1.874", "O -1.882 -0.907 2.479", "H 0.796 0.839 -4.464", "H 2.263 -0.972 -3.831", "H 2.918 1.299 -3.407", "H 2.443 2.321 1.324", "H 0.262 1.540 1.894", "H 0.582 2.809 -0.108", "H 0.223 -3.054 0.644", "H 0.426 -2.859 -1.735", "H -1.258 -1.628 -0.586", "H -3.627 1.085 0.637", "H -2.374 2.056 1.143", "H -2.180 1.096 -0.239", "H 1.316 -1.145 2.576", "H -0.946 -1.032 2.783", "H 0.813 -2.193 3.606", "H -2.072 0.529 -2.413", "H -0.623 0.837 -1.939", "H -2.264 0.379 1.346", "H -2.395 -0.788 3.292"], "saddle 1": ["Si -0.356 -1.849 -1.098", "O -0.702 -0.663 0.013", "Si 0.283 0.382 0.879", "Si 1.355 2.018 -0.405", "Si 1.425 -0.611 2.661", "H 1.760 -0.587 0.017", "F -0.961 1.228 1.636", "N 3.631 -1.497 -1.089", "O -4.311 1.513 -0.995", "O -2.517 3.240 0.275", "O -3.464 -0.555 0.590", "H -1.666 -2.383 -1.538", "H 0.370 -1.286 -2.259", "H 0.441 -2.933 -0.480", "H 1.271 1.655 -1.845", "H 0.799 3.390 -0.244", "H 2.790 2.052 -0.015", "H 0.861 -0.288 4.002", "H 2.839 -0.150 2.631", "H 1.409 -2.090 2.503", "H 2.536 -0.969 -0.444", "H 4.489 -1.057 -0.746", "H 3.691 -2.505 -0.926", "H 3.559 -1.332 -2.096", "H -4.053 1.323 -1.910", "H -4.045 0.709 -0.482", "H -3.158 2.674 -0.212", "H -1.983 2.606 0.784", "H -2.496 -0.603 0.438", "H -3.798 -1.434 0.354"], "the products' complex": ["Si 0.382 -1.027 3.112", "O 0.930 -0.773 1.597", "Si 0.424 -1.232 -0.018", "Si 1.819 0.431 -0.933", "Si 1.114 -3.483 0.062", "H 0.773 2.732 2.831", "F -0.166 -1.667 -1.748", "N -1.419 2.584 -1.653", "O -1.209 -0.878 0.344", "O -1.317 0.245 -3.201", "O -1.723 1.718 0.993", "H 1.504 -0.849 4.070", "H -0.697 -0.074 3.487", "H -0.157 -2.406 3.274", "H 1.930 0.445 -2.419", "H 3.208 0.303 -0.402", "H 1.348 1.790 -0.530", "H 2.125 -3.760 -1.001", "H 1.737 -3.899 1.353", "H -0.021 -4.420 -0.189", "H -1.367 1.720 -2.248", "H -0.790 0.359 -4.006", "H -2.217 3.157 -1.945", "H -0.559 3.130 -1.770", "H -1.813 -1.083 -0.386", "H -1.526 2.314 -0.643", "H -0.875 -0.486 -2.705", "H 1.095 2.323 2.276", "H -1.537 0.758 0.841", "H -0.997 2.026 1.556"]}, "run_times": ["search by a learned potential (OrbMol-v2) plus a model of solvation (30 atoms): 624 s on 32 vCPUs (AMD EPYC).", "convergence of saddles, with the descents to their ends, by B3LYP-D4 in C-PCM water, in PySCF, 2 runs (30 atoms): 851 to 1,308 s each on 8 vCPUs (AMD EPYC).", "relaxation of the lowest candidates by B3LYP-D4 in C-PCM water, in PySCF, 3 runs (30 atoms): 544 to 913 s each on 8 vCPUs (AMD EPYC).", "vibrations by B3LYP-D4 in C-PCM water, in PySCF, 5 runs (30 atoms): 526 to 665 s each on 32 vCPUs (AMD EPYC).", "search by a learned potential (OrbMol-v2) plus a model of solvation, 3 runs (15 atoms): 147 to 397 s each on 16 vCPUs (AMD EPYC).", "relaxation of the lowest candidates by B3LYP-D4 in C-PCM water, in PySCF, 5 runs (2 to 15 atoms): 12 to 197 s each on 4 vCPUs (AMD EPYC).", "vibrations by B3LYP-D4 in C-PCM water, in PySCF, 2 runs (15 atoms): 118 to 179 s each on 16 vCPUs (AMD EPYC, Intel Xeon).", "vibrations by B3LYP-D4 in C-PCM water, in PySCF, 3 runs (2 to 15 atoms): 4 to 250 s each on 4 vCPUs (AMD EPYC).", "search by a learned potential (OrbMol-v2) plus a model of solvation, 2 runs (2 atoms): 11 to 13 s each on 4 vCPUs (AMD EPYC).", "def2-TZVPD single points in PySCF, in four functionals in SMD water, and in ωB97M-V also in C-PCM and a vacuum, 10 runs (2 to 30 atoms): 5 to 1,337 s each on 4 vCPUs (AMD EPYC, Intel Xeon)."]}